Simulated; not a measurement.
{"formula": "Rb3IBrF", "space_group": "C2/m", "property": "Bader charges", "method": {"name": "r²SCAN+rVV10, with Bader's analysis of the density", "program": "our DFT code", "known_error": "In our tests on over 100 crystals, our DFT code's and VASP's mean charges of an element differed by 0.01 e in the median, and by about 0.3 e at most, in perchlorates, where our DFT code's match a calculation with all the electrons."}, "notes": ["A Bader charge is not an oxidation state: in a salt it's usually smaller, and in an alloy it also counts how the atoms share the space.", "Our own script averages the atoms' charges, and gives any maximum of the density on a bond between two like atoms of a non-metal or metalloid to those atoms.", "The values leave out spin–orbit coupling.", "The remaining notes are on the crystal's structure and ground state.", "The gap of a halide in r²SCAN+rVV10 is typically 25 to 35% too narrow, by our tests.", "With spin–orbit coupling a gap in r²SCAN+rVV10 is usually too narrow, so it needn't be nearer the real one than the gap without."], "structure": {"cell": {"a": 18.492, "b": 5.381, "c": 9.431, "beta": 104.69}, "sites": [["Rb", "4i", 0.001, 0, 0.271], ["Rb", "4i", 0.348, 0, 0.6602], ["Rb", "4i", 0.3531, 0, 0.1921], ["I", "4i", 0.1493, 0, 0.0741], ["Br", "4i", 0.1537, 0, 0.576], ["F", "4i", 0.4975, 0, 0.7244]], "relaxed_in": "r²SCAN+rVV10", "starting_structure": "a calculated one from the Alexandria database"}, "values": {"mean_charges_e": {"Rb": 0.84, "I": -0.81, "Br": -0.84, "F": -0.89}, "mean_basin_volumes_Å3": {"Rb": 28.8, "I": 61.2, "Br": 47.7, "F": 20.7}}, "ground_state": {"method": "r²SCAN+rVV10", "program": "our DFT code", "energy_above_hull_meV_per_atom": 63, "magnetic_order": "none"}, "notes_on_the_results": {"notes": ["The basins leave out 5% of the cell, where the density is under 0.001 electrons per bohr³."]}, "run_times": {"this_property": ["Our DFT code, r²SCAN+rVV10 single point with Bader charges (12 atoms, 96 k-points): 19 s on 16 vCPUs (Intel Xeon)."]}}